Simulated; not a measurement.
{"formula": "Mg2ZnN2", "space_group": "I4/mmm", "property": "self-trapping of a carrier as a small polaron", "of": {"carrier": "hole"}, "method": {"name": "r²SCAN supercell at one k-point, searched from several distortions in PBEsol, with the carrier's self-interaction avoided by taking its energy from an orbital of the distorted, neutral cell and its forces from a run with a twentieth of it", "program": "VASP 6.6.1, with our DFT code for the permittivities", "known_error": "In 34 cases in oxides and halides, of which only three were free holes, it agreed with measurement on whether a carrier traps itself."}, "notes": ["A starting distortion around a single atom was calculated for N, and for no other element."], "structure": {"cell": {"a": 3.128, "c": 12.132}, "sites": [["Mg", "4e", 0, 0, 0.3277], ["Zn", "2a", 0, 0, 0], ["N", "4e", 0, 0, 0.1504]], "relaxed_in": "r²SCAN", "starting_structure": "a calculated one, made by putting other elements into a structure from the Materials Project or the Crystallography Open Database and relaxing it with the learned potential PET-OMat"}, "values": {"trapping_energy_eV": 0.0}, "ground_state": {"method": "r²SCAN", "program": "our DFT code", "energy_above_hull_meV_per_atom": 62, "magnetic_order": "none"}, "notes_on_the_results": {"notes": ["The supercell has 65 atoms, and its images lie 10.0 Å apart. In that cell, at one mean-value k-point, away from Γ, VASP relaxed one starting distortion with PBEsol, in which it never bound the hole, and then that one with r²SCAN. In r²SCAN, at that k-point, the undistorted cell's highest filled orbital is 87% on N, 8% on Zn and 5% on Mg, counting only what lies within spheres about the atoms.", "No self-trapped hole was found. From the likeliest starting structure it spread too far to count as localised in both functionals, even when the forces that it exerts on the atoms were artificially increased. So the trapping energy is given as 0. A large polaron, wider than the cell, isn't ruled out.", "The remaining notes are on the crystal's structure and ground state.", "The crystal lies 62 meV per atom above another structure of this formula, one from our own calculations in space group I4/mmm too but with its atoms arranged differently.", "At its size, the gap in r²SCAN is typically 20 to 40% too narrow, by our tests, and can be under half the real one."]}, "run_times": {"this_property": ["Our DFT code, r²SCAN single point (5 atoms, 144 k-points): 3 s on 4 vCPUs (Intel Xeon Platinum 8488C).", "Our DFT code, r²SCAN DFPT Γ-point phonons, permittivity and Born charges with their ground state (5 atoms, 400 k-points, further k-points of its own for the field's response): 14 s on 16 vCPUs (AMD EPYC).", "pydefect, finite-size charge corrections: 2 s on 4 vCPUs (AMD EPYC)."]}}